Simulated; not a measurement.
{"formula": "WP2", "space_group": "Cmc2_1", "property": "vacancy", "of": {"defect": "W vacancy", "charge": 0}, "method": {"name": "r²SCAN supercell, relaxed in a fixed cell", "program": "dft", "known_error": "In 25 pure metals the vacancy's energy was 0.3 eV from the measured one on average and up to 1.1 eV off; no alloy or metallic compound was checked, and of magnetic compounds only two oxides, whose O vacancies were 0.3 and 0.9 eV too high."}, "notes": ["It is in a supercell of 60 atoms that repeats every 10.0 Å.", "In the compound the chemical potential of W is at most its element's, and wherever it is lower, the vacancy costs less by as much.", "The values leave out spin–orbit coupling.", "The remaining notes are on the crystal's structure and ground state.", "A real form can lie above another if it is made at high pressure or temperature. DFT can also misrank two forms, as r²SCAN puts rutile above anatase, and hcp Co above bcc."], "values": {"formation_energy_with_its_atom_put_in_its_element_eV": 3.04, "the_same_with_no_atom_moved_eV": 3.5, "element_as": "bcc W (space group Im-3m)", "change_of_net_moment_muB": 0.0}, "structure": {"cell": {"a": 3.184, "b": 11.17, "c": 4.99}, "sites": [["W", "4a", 0, 0.0934, 0], ["P", "4a", 0, 0.2994, 0.1986], ["P", "4a", 0, 0.4308, 0.8815]], "relaxed_in": "r²SCAN", "starting_structure": "a measured one from the Crystallography Open Database"}, "ground_state": {"method": "r²SCAN", "program": "dft", "energy_above_hull_meV_per_atom": 15, "magnetic_order": "none"}, "notes_on_the_results": {"notes": ["Relaxing moves the nearest atoms: 7 P by between 0.13 Å inwards and 0.04 Å outwards. The only distance that shortens by 0.4 Å or more, to under 3.6 Å, is P–P, from 3.18 to 2.75 Å.", "A learned potential (PET-OMat) gave DFT its first guess, and found no other low minimum by pushing the atoms around this vacancy.", "The remaining notes are on the crystal's structure and ground state.", "The crystal lies 15 meV per atom above another structure of this formula, one from our own calculations in space group P-6m2."]}, "run_times": {"this_property": ["The learned potential PET-OMat, relaxations of a supercell with a vacancy (59 atoms, 1 defect position): 26 s on 16 vCPUs (Intel Xeon).", "r²SCAN relaxation in a fixed cell, 2 runs (3×3×3 k-mesh): 41 s (60 atoms, 5 steps) and 52 s (59 atoms, 6 steps) on 16 vCPUs (Intel Xeon).", "r²SCAN single point, 4 runs (59 atoms): from 38 s (3×3×3 k-mesh) to 84 s (180 k-points) on 16 vCPUs, summing to 4.0 min.", "r²SCAN single point, 2 runs (6 atoms): 7 s (270 k-points) and 24 s (1,800 k-points) on 4 vCPUs (Intel Xeon).", "Together these used 98 vCPU-minutes.", "Its runs, timed or not, include those on the perfect crystal, but not any shared ones behind its element's energy."]}}